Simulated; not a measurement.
{"material": "amorphous SiO₂/largely crystalline HfO₂ with an oxide layer of 75% Gd and 25% Be", "family": "dipole layers between amorphous silica and largely crystalline hafnia", "design": {"dopant": "Be", "codopant": "Gd", "share": 75}, "added_cations_1e14_per_cm2": {"Be": 1.81, "Gd": 5.44}, "method": "Learned potentials made this structure. NEP89 quenched the two films, and PET-MAD relaxed them, and then, with every mass set to 25 u, melted the middle of the stack at 5000 K, held it at 3200 K for 4.5 ps, cooled it to 1400 K in 9 ps and then to 100 K, and relaxed it. r²SCAN in VASP at 420 eV (PAW, Γ point, dipole correction) then relaxed it for up to 12 steps, towards 0.12 eV/Å. Atoms tagged 0 stayed where the potentials put them, and those tagged 2 moved as one body. A threshold shift is the vacuum step of a blank, which is the same stack with a layer of HfO₂, less this stack's. The learned potential is poor for open 4f shells, so it melted Y in place of Gd, and only the DFT relaxation tells the two apart. There Gd is trivalent, with its 4f electrons held in the core, so their levels are left out of the gap. Our DFT code has no PAW file of Eu, Gd or Yb with 4f in the core, so VASP calculated these cells. The undoped ones are our DFT code's.", "check_against_measurements": "This method missed its check: for six elements, differences between mean shifts were 0.32 V off, where 0.25 was allowed and predicting no change gives 0.44. That supports a large change's direction, and not its size. The other quantities are unchecked. No measured shift was compared for Be. Measured with Gd alone, in other stacks: about −0.35 V from a cap of unknown dose, though +0.11 V without the gate's silicon overlayer (Caraveo-Frescas et al., Applied Physics Letters, 2012).", "limits": "There is no silicon channel, gate metal or fixed charge, and the layer was put at the interface by hand. The potentials have no explicit long-range electrostatics. PET-MAD's energies favour large dipoles more than r²SCAN's do, so it probably exaggerates differences between layers. The slab's free faces can set its gap. The melt's height is fixed by an assumed volume for each oxide, which the added thickness mostly repeats.", "note": "This is one small glass. Its step scatters from glass to glass by 0.6 to 1.2 V, depending on the layer, so only the mean of many is a prediction. A state's shares are of its weight inside VASP's PAW spheres, and another division would give other shares.", "zero_of_the_shifts": "The blank only adds HfO₂ to HfO₂, which should shift nothing, yet its vacuum step lies 0.26 ± 0.05 V from that of the stack with no layer, for an unknown cause. So the zero of these shifts is unsure by about that much, and those from the blank were mostly more negative than the measured ones.", "threshold_shift_of_all_cells_V": {"mean": -0.339, "standard_error": 0.062, "cells": 125, "mean_from_the_stack_with_no_layer": -0.072}, "r2SCAN": {"vacuum_step_hafnia_less_silica_eV": -1.205, "slab_gap_eV": 4.513, "highest_filled_state_shares": {"Si": 0.01, "O": 0.97, "Hf": 0.0, "Gd": 0.02, "Be": 0.0}, "lowest_empty_state_shares": {"Si": 0.0, "O": 0.15, "Hf": 0.84, "Gd": 0.01, "Be": 0.0}, "threshold_shift_V": -0.77, "largest_force_left_eV_per_angstrom": 0.081, "dopants": {"Be": {"effective_coordination_number": 3.06, "oxygen_bond_angstrom": 1.601, "share_of_its_oxygens_on_Si": 0.4, "share_of_its_oxygens_on_Hf": 0.6}, "Gd": {"effective_coordination_number": 5.88, "oxygen_bond_angstrom": 2.299, "share_of_its_oxygens_on_Si": 0.55, "share_of_its_oxygens_on_Hf": 0.55}}, "Si_O_Si_bridges": 41, "oxygens_on_one_Si": 14, "O_O_bonds": 0}, "structure_from_the_learned_potentials": {"cell_angstrom": [10.5, 10.5, 29.0], "elements": "Si Si O O O Si O Si Si O O Si O O Si O O O O O O Si O O Si Si Si Si O O O Si O O O O Si O Si O O O O O Si O O O Si O O Si O Si O O Si O O O Si O Si O O O O O Si O Si O O O O Hf O Hf O Hf O O Hf O Hf Hf O O Hf O O O Hf O Hf O Hf O O O Hf O Hf O Hf Hf O Hf O O O O O O O O O O O O Hf O O O O Hf Hf O O Hf O O O Hf Hf Hf O Hf O O Hf O O O O O O O O Gd O Gd Gd Be O Gd Be O O O O Gd Gd", "tags": "0110110001000111101101101011110110011101111111001001001110100000110001002121111122221222211212122111112211122121112121212212121212222122211122111111111111111111111", "positions_angstrom": [[5.265, 9.789, 6.305], [7.603, 5.743, 9.399], [1.239, 5.775, 13.88], [4.364, 3.748, 6.71], [8.701, 5.207, 10.501], [1.884, 3.092, 14.967], [2.082, 4.79, 7.36], [4.171, 7.804, 8.318], [0.012, 1.104, 7.032], [3.12, 9.358, 12.012], [4.382, 6.175, 8.038], [0.307, 8.926, 6.04], [2.952, 1.602, 7.515], [7.817, 0.782, 13.651], [10.006, 8.63, 11.252], [5.048, 7.504, 12.193], [8.392, 3.47, 13.386], [5.263, 8.869, 7.682], [6.398, 5.179, 12.43], [8.895, 9.468, 12.11], [6.665, 4.502, 8.83], [3.665, 7.912, 11.467], [1.829, 2.947, 9.278], [0.81, 10.486, 6.144], [8.63, 9.897, 13.663], [8.231, 9.89, 6.277], [1.136, 6.223, 12.364], [7.921, 7.342, 14.603], [0.332, 2.983, 14.392], [1.519, 1.223, 12.278], [0.596, 0.721, 8.53], [6.45, 6.709, 11.979], [1.924, 4.139, 16.191], [3.448, 6.298, 5.669], [4.139, 8.991, 5.379], [10.487, 7.325, 12.05], [2.057, 10.448, 11.45], [6.751, 3.015, 11.11], [2.056, 1.378, 8.848], [9.902, 2.796, 10.871], [9.342, 8.237, 9.849], [0.808, 4.897, 11.375], [6.764, 6.781, 10.366], [5.894, 3.142, 13.766], [10.042, 4.311, 10.435], [4.246, 1.686, 12.286], [1.498, 8.148, 5.249], [10.365, 4.466, 8.837], [4.547, 2.257, 13.724], [6.758, 9.815, 5.618], [2.825, 8.132, 7.46], [5.769, 3.477, 9.819], [8.307, 6.558, 8.13], [2.994, 7.885, 5.852], [3.946, 8.062, 9.876], [2.746, 0.662, 10.1], [6.93, 3.676, 12.629], [8.932, 0.849, 6.669], [0.755, 9.61, 10.966], [9.318, 9.075, 5.351], [3.603, 5.219, 6.93], [0.397, 2.699, 6.921], [4.455, 2.186, 7.316], [5.073, 0.924, 6.479], [4.398, 4.028, 10.444], [2.2, 1.629, 15.611], [5.297, 2.321, 8.715], [10.45, 8.149, 7.459], [1.056, 3.74, 8.03], [2.552, 6.771, 11.751], [9.045, 8.014, 8.288], [8.076, 9.159, 7.71], [2.046, 5.721, 23.691], [5.688, 9.84, 19.987], [9.042, 5.721, 23.688], [9.025, 8.573, 18.52], [5.562, 7.104, 19.871], [3.791, 6.089, 19.588], [8.914, 4.508, 16.022], [7.286, 0.768, 19.563], [9.035, 2.911, 23.747], [2.041, 0.47, 23.697], [0.293, 1.762, 23.325], [0.297, 0.509, 21.741], [9.049, 3.131, 17.781], [9.049, 9.6, 22.228], [9.047, 0.472, 23.699], [0.292, 3.235, 21.939], [3.794, 7.01, 23.323], [9.061, 7.172, 19.964], [7.003, 6.4, 15.516], [5.544, 8.16, 23.75], [7.311, 5.996, 19.623], [5.54, 0.47, 23.684], [3.698, 0.35, 16.439], [7.302, 0.503, 21.741], [2.045, 4.348, 22.22], [8.958, 4.639, 20.016], [1.957, 4.551, 20.008], [0.061, 9.963, 18.043], [5.5, 3.386, 18.457], [3.918, 7.427, 18.005], [9.04, 4.346, 22.221], [7.28, 5.757, 21.741], [0.212, 5.92, 19.614], [3.73, 0.857, 19.72], [0.396, 2.078, 17.818], [5.537, 4.35, 22.224], [2.046, 2.913, 23.748], [7.33, 7.5, 18.111], [2.044, 8.163, 23.749], [3.772, 9.995, 18.32], [1.98, 7.02, 19.778], [3.143, 3.265, 13.895], [7.299, 8.481, 21.938], [9.001, 1.912, 19.501], [5.539, 5.718, 23.702], [9.035, 9.897, 20.115], [3.782, 0.501, 21.736], [2.034, 1.955, 19.711], [5.545, 9.592, 22.22], [5.537, 2.911, 23.748], [9.465, 7.158, 14.939], [3.795, 8.477, 21.93], [7.594, 10.052, 17.954], [3.789, 1.761, 23.317], [2.021, 3.467, 18.254], [3.791, 3.225, 21.922], [5.654, 4.577, 20.071], [7.293, 7.01, 23.325], [0.297, 8.481, 21.928], [0.299, 5.758, 21.736], [7.287, 3.231, 21.929], [0.279, 0.789, 19.609], [0.297, 7.014, 23.319], [2.046, 9.599, 22.222], [3.798, 5.754, 21.739], [5.554, 8.608, 18.299], [5.515, 1.919, 19.869], [2.152, 9.644, 16.26], [7.29, 1.764, 23.319], [9.049, 8.161, 23.751], [3.826, 4.581, 18.196], [7.114, 4.744, 17.849], [7.783, 9.039, 14.799], [7.543, 7.32, 13.005], [5.411, 9.723, 16.492], [1.934, 9.948, 20.094], [4.845, 1.286, 14.999], [0.294, 5.844, 15.884], [8.924, 2.012, 16.004], [1.996, 8.596, 18.259], [0.376, 0.524, 16.06], [7.567, 5.32, 16.402], [3.859, 2.04, 17.822], [2.815, 3.078, 11.482], [9.088, 3.327, 14.929], [0.08, 7.263, 17.84], [0.202, 4.584, 18.048], [10.107, 10.328, 14.179], [7.012, 2.13, 17.785], [9.823, 1.782, 12.705], [6.982, 0.647, 15.822]]}, "structure_after_r2SCAN": {"cell_angstrom": [10.5, 10.5, 29.0], "elements": "Si Si O O O Si O Si Si O O Si O O Si O O O O O O Si O O Si Si Si Si O O O Si O O O O Si O Si O O O O O Si O O O Si O O Si O Si O O Si O O O Si O Si O O O O O Si O Si O O O O Hf O Hf O Hf O O Hf O Hf Hf O O Hf O O O Hf O Hf O Hf O O O Hf O Hf O Hf Hf O Hf O O O O O O O O O O O O Hf O O O O Hf Hf O O Hf O O O Hf Hf Hf O Hf O O Hf O O O O O O O O Gd O Gd Gd Be O Gd Be O O O O Gd Gd", "tags": "0110110001000111101101101011110110011101111111001001001110100000110001002121111122221222211212122111112211122121112121212212121212222122211122111111111111111111111", "positions_angstrom": [[5.265, 9.789, 6.305], [7.557, 5.767, 9.365], [1.144, 5.781, 13.824], [4.364, 3.748, 6.71], [8.645, 5.268, 10.49], [1.726, 3.118, 14.848], [2.082, 4.79, 7.36], [4.171, 7.804, 8.318], [0.012, 1.104, 7.032], [3.023, 9.395, 12.013], [4.382, 6.175, 8.038], [0.307, 8.926, 6.04], [2.952, 1.602, 7.515], [7.592, 0.819, 13.474], [9.93, 8.696, 11.236], [4.976, 7.558, 12.159], [8.256, 3.507, 13.302], [5.263, 8.869, 7.682], [6.227, 5.187, 12.322], [8.686, 9.479, 11.944], [6.665, 4.502, 8.83], [3.588, 7.968, 11.449], [1.823, 2.946, 9.269], [0.81, 10.486, 6.144], [8.381, 9.924, 13.478], [8.231, 9.89, 6.277], [1.063, 6.297, 12.332], [7.725, 7.367, 14.456], [0.184, 3.009, 14.274], [1.478, 1.323, 12.253], [0.596, 0.721, 8.53], [6.333, 6.718, 11.873], [1.73, 4.134, 16.09], [3.448, 6.298, 5.669], [4.139, 8.991, 5.379], [10.45, 7.438, 12.082], [1.992, 10.523, 11.45], [6.662, 3.007, 11.085], [2.056, 1.378, 8.848], [9.852, 2.849, 10.796], [9.37, 8.203, 9.831], [0.724, 4.993, 11.329], [6.652, 6.801, 10.268], [5.779, 3.2, 13.764], [9.98, 4.372, 10.406], [4.166, 1.835, 12.176], [1.498, 8.148, 5.249], [10.365, 4.466, 8.837], [4.417, 2.337, 13.648], [6.758, 9.815, 5.618], [2.825, 8.132, 7.46], [5.726, 3.5, 9.786], [8.307, 6.558, 8.13], [2.994, 7.885, 5.852], [3.882, 8.097, 9.86], [2.719, 0.633, 10.085], [6.792, 3.702, 12.579], [8.932, 0.849, 6.669], [0.633, 9.741, 11.011], [9.318, 9.075, 5.351], [3.603, 5.219, 6.93], [0.397, 2.699, 6.921], [4.455, 2.186, 7.316], [5.073, 0.924, 6.479], [4.347, 4.109, 10.342], [2.014, 1.639, 15.458], [5.297, 2.321, 8.715], [10.45, 8.149, 7.459], [1.056, 3.74, 8.03], [2.497, 6.805, 11.737], [9.045, 8.014, 8.288], [8.076, 9.159, 7.71], [1.724, 5.722, 23.441], [5.383, 9.849, 19.75], [8.72, 5.722, 23.438], [8.714, 8.568, 18.31], [5.257, 7.11, 19.651], [3.504, 6.076, 19.368], [8.63, 4.534, 15.894], [6.987, 0.769, 19.344], [8.713, 2.912, 23.497], [1.718, 0.471, 23.447], [-0.029, 1.763, 23.075], [-0.025, 0.51, 21.492], [8.789, 3.164, 17.678], [8.726, 9.601, 21.978], [8.724, 0.473, 23.449], [-0.03, 3.236, 21.689], [3.472, 7.012, 23.073], [8.738, 7.153, 19.742], [6.763, 6.42, 15.31], [5.221, 8.161, 23.5], [6.987, 6.004, 19.388], [5.217, 0.471, 23.434], [3.452, 0.31, 16.232], [6.979, 0.504, 21.491], [1.722, 4.349, 21.97], [8.628, 4.607, 19.721], [1.641, 4.533, 19.818], [-0.256, 9.963, 17.823], [5.203, 3.374, 18.258], [3.639, 7.396, 17.785], [8.717, 4.347, 21.972], [6.958, 5.758, 21.491], [-0.09, 5.933, 19.397], [3.461, 0.846, 19.486], [0.111, 2.095, 17.67], [5.215, 4.351, 21.974], [1.724, 2.914, 23.498], [7.024, 7.504, 17.898], [1.722, 8.164, 23.499], [3.491, 9.973, 18.097], [1.684, 6.977, 19.546], [3.034, 3.344, 13.848], [6.976, 8.482, 21.688], [8.716, 1.881, 19.311], [5.217, 5.719, 23.452], [8.718, 9.88, 19.887], [3.46, 0.502, 21.486], [1.76, 1.923, 19.51], [5.222, 9.593, 21.97], [5.214, 2.912, 23.498], [9.252, 7.218, 14.86], [3.473, 8.478, 21.68], [7.304, 10.053, 17.738], [3.467, 1.762, 23.067], [1.744, 3.448, 18.099], [3.469, 3.226, 21.673], [5.343, 4.586, 19.851], [6.971, 7.011, 23.075], [-0.025, 8.482, 21.678], [-0.024, 5.759, 21.486], [6.964, 3.232, 21.679], [-0.006, 0.774, 19.392], [-0.026, 7.015, 23.069], [1.723, 9.6, 21.972], [3.476, 5.755, 21.489], [5.245, 8.592, 18.075], [5.221, 1.922, 19.675], [1.898, 9.638, 16.021], [6.967, 1.765, 23.069], [8.727, 8.162, 23.501], [3.53, 4.552, 18.033], [6.755, 4.769, 17.63], [7.524, 9.053, 14.595], [7.49, 7.28, 12.839], [5.134, 9.666, 16.277], [1.621, 9.933, 19.859], [4.643, 1.307, 14.877], [0.064, 5.828, 15.761], [8.674, 2.055, 15.855], [1.697, 8.579, 18.026], [0.132, 0.565, 15.87], [7.272, 5.333, 16.219], [3.599, 2.016, 17.638], [2.712, 3.276, 11.434], [8.8, 3.342, 14.839], [-0.236, 7.255, 17.675], [-0.062, 4.578, 17.867], [9.869, 10.306, 14.004], [6.747, 2.143, 17.633], [9.702, 1.792, 12.596], [6.743, 0.663, 15.658]]}, "run_times": ["melt and quench of 2 cells with the learned potential PET-MAD, 64 runs (163 atoms): 2,070 to 7,181 s each on 4 vCPUs (AMD EPYC, Intel Xeon).", "r²SCAN relaxation in VASP, 127 runs (163 atoms): 736 to 7,932 s each on 16 vCPUs (AMD EPYC, Intel Xeon).", "HSE06 single point in VASP, 4 runs (163 atoms): 1,262 to 3,246 s each on 16 vCPUs (AMD EPYC)."]}